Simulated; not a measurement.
{"formula": "La3Ga4Si4", "space_group": "C2/m", "property": "Bader charges", "method": {"name": "r²SCAN, with Bader's analysis of the density", "program": "our DFT code", "known_error": "In our tests on over 100 crystals, our DFT code's and VASP's mean charges of an element differed by 0.01 e in the median, and by about 0.3 e at most, in perchlorates, where our DFT code's match a calculation with all the electrons."}, "notes": ["Sites are numbered by element in the order of the structure's list, and are given only where an element's atoms differ by 0.05 e or more.", "A Bader charge is not an oxidation state: in a salt it's usually smaller, and in an alloy it also counts how the atoms share the space.", "Our own script averages the atoms' charges, and gives any maximum of the density on a bond between two like atoms of a non-metal or metalloid to those atoms.", "Electrons between the atoms, as in an electride, count as an atom's unless the density has a maximum there."], "values": {"mean_charges_e": {"La": 1.43, "Ga": -0.36, "Si": -0.71}, "charges_of_unlike_sites_e": {"Ga1": -0.15, "Ga2": -0.58, "Si1": -0.93, "Si2": -0.5}, "mean_basin_volumes_Å3": {"La": 23.5, "Ga": 19.3, "Si": 22.1}}, "structure": {"cell": {"a": 24.427, "b": 4.309, "c": 4.564, "beta": 100.71}, "sites": [["La", "2a", 0, 0, 0], ["La", "4i", 0.3522, 0, 0.8509], ["Ga", "4i", 0.2006, 0, 0.7043], ["Ga", "4i", 0.4492, 0, 0.4323], ["Si", "4i", 0.0992, 0, 0.5901], ["Si", "4i", 0.2492, 0, 0.2525]], "relaxed_in": "r²SCAN", "starting_structure": "a calculated one from the Alexandria database"}, "ground_state": {"method": "r²SCAN", "program": "our DFT code", "energy_above_hull_meV_per_atom": 116, "magnetic_order": "none"}, "notes_on_the_results": {"notes": ["The remaining notes are on the crystal's structure and ground state.", "The crystal's relaxation began in space group P-1 with 11 atoms in the primitive cell, and ended within 0.03 Å of the higher symmetry of space group C2/m."]}, "run_times": {"this_property": ["Our DFT code, r²SCAN single point with Bader charges (11 atoms, 432 k-points): 33 s on 16 vCPUs (Intel Xeon)."]}}